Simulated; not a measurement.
{"formula": "Zr2Ni2GaBi", "space_group": "I-42d", "property": "Seebeck coefficient against doping and temperature", "of": {"carriers": "holes"}, "method": {"name": "Boltzmann equation at a constant relaxation time, on r²SCAN's bands with spin–orbit coupling", "program": "The DFT code and BoltzTraP2 26.3.1", "known_error": "In our tests on 18 doped crystals with gaps under 1 eV in r²SCAN, it missed 76 measured coefficients by 24 μV/K in the median, and nine in ten by under 100."}, "notes": ["BoltzTraP2 interpolated the bands from 170 k-points that symmetry leaves distinct, and misses further points near the edges by about 3 meV.", "The undoped values hang on the gap, and the coefficient above all on the assumption that electrons and holes have the same relaxation time. At 300 K they hold only for a perfect crystal, since a real one's defects can outnumber so few carriers. At 300 K the coefficient can be tens of μV/K off, since the sums count no state over 18 kT from the Fermi level.", "Each mass is that of one parabolic band with as many holes and the same conductivity or Seebeck coefficient. Those are of the holes alone, and count the undoped crystal's own among them.", "The values without an axis are for grains of all orientations side by side.", "While one sign of carrier conducts, the coefficient depends on how the relaxation time changes with energy, and not on its length. The second set of values has scattering in proportion to the density of states, which in doped crystals missed measurements by more, nearly always falling short, and sometimes had the wrong sign.", "Doping only moves the Fermi level in the static crystal's bands, which is crude at 10²¹ per cm³. Phonon drag and polarons are left out, and whether the crystal can be so doped or so heated isn't calculated.", "The remaining notes are on the crystal's structure and ground state.", "In an intermetallic compound, boride, carbide or silicide of a transition metal, the gap in r²SCAN can be too wide as well as too narrow."], "caution": "Some of these results are doubtful; see the notes after them.", "structure": {"cell": {"a": 6.074, "c": 12.105}, "sites": [["Zr", "8c", 0, 0, 0.2413], ["Ni", "8d", 0.2399, 0.25, 0.125], ["Ga", "4a", 0, 0, 0], ["Bi", "4b", 0, 0, 0.5]], "relaxed_in": "r²SCAN", "starting_structure": "a calculated one from the Open Quantum Materials Database"}, "values": {"net_doping_per_cm3": [1e+18, 1e+19, 1e+20, 1e+21], "seebeck_coefficient_microvolt_per_K": {"300 K": [651, 453, 257, 86], "600 K": [244, 521, 335, 148], "900 K": [-182, 13, 357, 190]}, "seebeck_coefficient_with_scattering_by_density_of_states_microvolt_per_K": {"300 K": [602, 404, 214, 46], "600 K": [-116, 448, 281, 91], "900 K": [-323, -222, 265, 130]}, "seebeck_coefficient_by_axis_microvolt_per_K": {"a": {"300 K": [654, 456, 261, 89], "600 K": [234, 524, 339, 152], "900 K": [-184, 11, 360, 194]}, "c": {"300 K": [644, 446, 250, 79], "600 K": [265, 512, 325, 138], "900 K": [-176, 18, 348, 181]}}, "conductivity_over_relaxation_time_1e18_per_ohm_m_s": {"300 K": [0.021, 0.21, 2.1, 20], "600 K": [0.035, 0.19, 1.8, 16], "900 K": [0.46, 0.43, 1.4, 12]}, "conductivity_over_relaxation_time_by_axis_1e18_per_ohm_m_s": {"a": {"300 K": [0.021, 0.21, 2.1, 21], "600 K": [0.036, 0.19, 1.9, 17], "900 K": [0.49, 0.45, 1.5, 13]}, "c": {"300 K": [0.021, 0.21, 2.1, 19], "600 K": [0.032, 0.18, 1.7, 15], "900 K": [0.41, 0.38, 1.3, 11]}}, "undoped_seebeck_coefficient_microvolt_per_K": {"300 K": -328, "600 K": -210, "900 K": -202}, "undoped_seebeck_coefficient_with_scattering_by_density_of_states_microvolt_per_K": {"300 K": -819, "600 K": -432, "900 K": -331}, "undoped_seebeck_coefficient_by_axis_microvolt_per_K": {"a": {"300 K": -400, "600 K": -220, "900 K": -204}, "c": {"300 K": -137, "600 K": -186, "900 K": -196}}, "undoped_conductivity_over_relaxation_time_1e18_per_ohm_m_s": {"300 K": 2.6e-05, "600 K": 0.034, "900 K": 0.47}, "undoped_conductivity_over_relaxation_time_by_axis_1e18_per_ohm_m_s": {"a": {"300 K": 2.9e-05, "600 K": 0.036, "900 K": 0.5}, "c": {"300 K": 2.2e-05, "600 K": 0.031, "900 K": 0.42}}, "undoped_carriers_of_each_sign_per_cm3": {"300 K": 440000000000000.0, "600 K": 6.2e+17, "900 K": 9.6e+18}, "fermi_level_below_the_valence_band_top_eV": {"300 K": [-0.13, -0.07, 0.0, 0.1], "600 K": [-0.3, -0.2, -0.08, 0.07], "900 K": [-0.36, -0.32, -0.18, 0.02]}, "conductivity_mass_in_electron_masses": {"300 K": [1.3, 1.3, 1.3, 1.4], "600 K": [1.5, 1.5, 1.5, 1.7], "900 K": [2.0, 2.0, 2.0, 2.3]}, "seebeck_mass_in_electron_masses": {"300 K": [3.4, 3.4, 3.4, 3.0], "600 K": [3.1, 3.1, 3.1, 3.0], "900 K": [3.0, 3.0, 3.0, 2.9]}, "highest_power_factor_over_relaxation_time_1e10_W_per_m_K2_s": {"300 K": 18, "600 K": 36, "900 K": 45}, "doping_at_that_power_factor_per_cm3": {"300 K": 4e+20, "600 K": 7e+20, "900 K": 1e+21}, "seebeck_coefficient_at_that_power_factor_microvolt_per_K": {"300 K": 153, "600 K": 171, "900 K": 190}, "gap_of_these_bands_eV": 0.62}, "ground_state": {"method": "r²SCAN", "program": "dft", "energy_above_hull_meV_per_atom": 0, "magnetic_order": "none"}, "notes_on_the_results": {"notes": ["The undoped crystal's own electrons and holes change the coefficient by 10 μV/K or more up to 10¹⁹ per cm³ at 600 K and up to 10²⁰ at 900 K, and the second set's often at heavier doping and lower temperature too. Those values, of which some even have their sign reversed, hang on the gap, and on giving electrons and holes the same relaxation time. HSE06 gives these bands a gap of 0.60 eV.", "The bands have a gap of 0.62 eV, against a gap of 0.63 eV without spin–orbit coupling.", "Within 0.3 eV of their top, the valence bands have maxima at Γ (one valley, shared by 2 bands), at Γ (one valley, 0.03 eV lower) and at Γ (one valley, 0.23 eV lower).", "The highest power factor is sought among the dopings of 10¹⁷ to 10²¹ per cm³ that give the coefficient the carriers' own sign, and leave the Fermi level within 0.5 eV of the gap. At 900 K it is still rising at one of those limits."]}, "run_times": {"this_property": ["r²SCAN+SOC single point with band energies, 3 runs (12 atoms, 75 k-points): from 24 s (bands at 27 k-points) to 97 s (bands at 79 k-points) on 16 vCPUs (Intel Xeon), summing to 3.3 min.", "BoltzTraP2, band interpolation and Boltzmann transport (12 atoms, 24 bands, 170 irreducible k-points): 5 s on 4 vCPUs (AMD EPYC).", "BoltzTraP2, band interpolation and search for valleys (12 atoms, 24 bands, 170 irreducible k-points): 2 s on 4 vCPUs (AMD EPYC).", "Together these used 53 vCPU-minutes."]}}